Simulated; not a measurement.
{"formula": "GaHf5S8", "space_group": "C2/m", "property": "electric field gradients and quadrupole couplings", "method": {"name": "r²SCAN", "program": "dft", "known_error": "In our tests on 74 crystals, 83 quadrupole couplings of various elements lay typically 10% from the measured ones, and within 25% four times in five, though small ones can be far off."}, "notes": ["The gradients are for atoms at rest. Vzz is the tensor's principal value of largest size. A coupling is the size of eQVzz/h, for the isotope's tabulated quadrupole moment Q (Stone, IAEA, INDC(NDS)-0833, 2021). A site's number counts its element's sites in the structure's order.", "Spin–orbit coupling is left out, which can move the gradients at and beside Hf. In our tests it moved some heavy elements' by next to nothing, and Bi's in Bi₂Se₃ by over half."], "caution": "Some of these results are doubtful; see the notes after them.", "structure": {"cell": {"a": 18.382, "b": 3.553, "c": 9.396, "beta": 104.16}, "sites": [["Ga", "2a", 0, 0, 0], ["Hf", "2d", 0, 0.5, 0.5], ["Hf", "4i", 0.1672, 0, 0.4924], ["Hf", "4i", 0.2061, 0, 0.8502], ["S", "4i", 0.0763, 0, 0.6642], ["S", "4i", 0.2585, 0, 0.3258], ["S", "4i", 0.3398, 0, 0.0016], ["S", "4i", 0.4106, 0, 0.6691]], "relaxed_in": "r²SCAN", "starting_structure": "a guess, made by putting other elements into a known structure and scaling its cell"}, "values": {"sites": {"Ga": {"Vzz_1e21_V_per_m2": -6.31, "asymmetry": 0.2, "Vzz_axis": "along b (towards a neighbouring Ga)", "isotope": "69Ga", "quadrupole_coupling_size_MHz": 26.1, "highest_NQR_line_MHz": 13.1}, "Hf1": {"Vzz_1e21_V_per_m2": -8.05, "asymmetry": 1.0, "isotope": "177Hf", "quadrupole_coupling_size_MHz": 656, "highest_NQR_line_MHz": 126}, "Hf2": {"Vzz_1e21_V_per_m2": -10.6, "asymmetry": 0.21, "isotope": "177Hf", "quadrupole_coupling_size_MHz": 867, "highest_NQR_line_MHz": 185}, "Hf3": {"Vzz_1e21_V_per_m2": -6.38, "asymmetry": 0.65, "isotope": "177Hf", "quadrupole_coupling_size_MHz": 520, "highest_NQR_line_MHz": 106}, "S1": {"Vzz_1e21_V_per_m2": -2.03, "asymmetry": 0.34, "isotope": "33S", "quadrupole_coupling_size_MHz": 3.41, "highest_NQR_line_MHz": 1.74}, "S2": {"Vzz_1e21_V_per_m2": -3.18, "asymmetry": 0.24, "isotope": "33S", "quadrupole_coupling_size_MHz": 5.33, "highest_NQR_line_MHz": 2.69}, "S3": {"Vzz_1e21_V_per_m2": 2.11, "asymmetry": 0.36, "isotope": "33S", "quadrupole_coupling_size_MHz": 3.53, "highest_NQR_line_MHz": 1.8}, "S4": {"Vzz_1e21_V_per_m2": 0.87, "asymmetry": 0.01, "isotope": "33S", "quadrupole_coupling_size_MHz": 1.45, "highest_NQR_line_MHz": 0.727}}}, "ground_state": {"method": "r²SCAN", "program": "dft", "energy_above_hull_meV_per_atom": 121, "magnetic_order": "none"}, "notes_on_the_results": {"notes": ["By Löwdin's projections, Ga's p orbital along the axis of Vzz holds 0.42 electrons, and the two across it 0.23 each on average. These counts move charge from anions to cations, so they compare only between sites with like neighbours, and to about 0.03 electron. In our tests an imbalance of under 0.2 electron followed the gradient poorly.", "At Hf1, Hf2, Hf3, S1, S2, S3 and S4, a coarser mesh of k-points may change the gradient by up to a quarter, or by 0.04 × 10²¹ V/m² where it is small.", "Where the asymmetry is near 1, Vzz's sign and axis say little."]}, "run_times": {"this_property": ["r²SCAN single point with electric field gradients, 2 runs (14 atoms): 13 s (360 k-points) and 25 s (648 k-points) on 16 vCPUs (AMD EPYC).", "r²SCAN single point (14 atoms, 360 k-points): 17 s on 16 vCPUs (AMD EPYC).", "Together these used 15 vCPU-minutes."]}}